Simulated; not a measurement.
{"material": "amorphous Ta₀.₉Sc₀.₁O₂.₄ on Ga₂AsP", "family": "amorphous insulators on silicon, germanium and other cubic channels", "design": {"channel": "Ga2AsP", "host": "Ta", "guest": "Sc", "share": 0.1, "nitrogen": 0}, "what": "one cell of amorphous Ta₀.₉Sc₀.₁O₂.₄", "formula": "Sc3Ta27O72", "method": "Quenched from the melt with the learned potential PET-MAD, which also gave the vibrations, and relaxed with its cell in r²SCAN (our DFT code). The gap with vibrations is from one snapshot, so its difference from the gap at rest is noisy. A gap is at Γ. It passes over one filled level for every 20 anions, and up to as many empty ones that are spread over fewer than ten atoms. The optical permittivity is from r²SCAN in VASP.", "check_against_measurements": {"summary": "This method failed its check, against internal photoemission from one group on 12 channels and photoemission from seven groups on silicon. Between channels, a change in the insulator's conduction edge over the channel's valence edge was 0.68 eV off (root mean square), where 0.5 was allowed and predicting no change gives 0.70. A change of insulator was 0.69 eV off for electrons, against 0.64, and 0.87 for holes, against 0.92. Without silica, both were about twice as far off as predicting no change. Against internal photoemission, the conduction edges of insulators other than silica lay 0.5 eV too low on silicon, on average, and 0.5 eV too high on germanium. Barriers for holes were 0.7 eV too high on average, and Al₂O₃'s and HfO₂'s on silicon 0.9 to 2.3 eV too high. Nine of the alloy channels weren't compared, SiGe among them. The channel's gap, which the barrier for electrons subtracts, is unchecked, as are the density, the permittivity and the bonds.", "properties": {}}, "caveats": ["By our own rule, a cell is partly crystallised if its cations' strongest Bragg peak is over half a perfect crystal's. Glassy ones have 0.15 to 0.4 of it, and some lie between.", "The hybrid's gaps of these glasses can miss those of real films by about 2 eV either way. Silica's is 9.9 eV against a measured 8.9 (Afanas'ev and Stesmans, 2000)."], "quench_ps": 13.8, "partly_crystallised": false, "density_g_cm3": 6.456, "optical_permittivity_zz": 3.805, "gap_ev": {"r2scan": 4.041, "hse06": 5.101, "dielectric_dependent_pbe0": 5.986, "dielectric_dependent_pbe0_with_vibrations": 5.716}, "cations": {"Sc": {"anions_around": 6.0, "median_bond_angstrom": 2.131}, "Ta": {"anions_around": 5.704, "median_bond_angstrom": 1.961}}, "largest_force_left_ev_angstrom": 0.044, "structure_from_learned_potential": {"lattice_angstrom": [[11.767, 0.0, 0.0], [0.0, 11.767, 0.0], [0.0, 0.0, 11.767]], "sites_fractional": [["Sc", 0.8446, 0.3728, 0.7275], ["O", 0.1833, 0.4684, 0.151], ["Ta", 0.8981, 0.5346, 0.4548], ["O", 0.3208, 0.7372, 0.4892], ["Ta", 0.1073, 0.3177, 0.8166], ["O", 0.388, 0.0648, 0.323], ["O", 0.9186, 0.6717, 0.7057], ["Ta", 0.3521, 0.5995, 0.4147], ["O", 0.8288, 0.2077, 0.4733], ["O", 0.2063, 0.563, 0.3576], ["O", 0.1405, 0.1602, 0.8475], ["Ta", 0.9349, 0.0751, 0.4964], ["O", 0.6922, 0.6332, 0.6414], ["O", 0.1886, 0.3893, 0.9303], ["O", 0.6366, 0.5258, 0.0873], ["Ta", 0.8254, 0.1739, 0.9293], ["Ta", 0.2947, 0.7037, 0.8584], ["Ta", 0.8221, 0.9176, 0.829], ["Sc", 0.5741, 0.3138, 0.7494], ["Ta", 0.227, 0.0611, 0.0018], ["O", 0.5757, 0.0316, 0.7253], ["O", 0.2552, 0.9625, 0.4726], ["O", 0.6336, 0.6565, 0.8757], ["O", 0.6328, 0.0337, 0.2484], ["O", 0.3218, 0.3252, 0.2311], ["O", 0.5779, 0.2799, 0.4343], ["O", 0.358, 0.2298, 0.4481], ["O", 0.8059, 0.5072, 0.8171], ["O", 0.654, 0.6683, 0.3079], ["Ta", 0.1293, 0.4249, 0.3073], ["O", 0.1138, 0.0637, 0.1259], ["O", 0.5225, 0.2101, 0.2097], ["Ta", 0.069, 0.0196, 0.7735], ["Ta", 0.5592, 0.5905, 0.2132], ["O", 0.1939, 0.3072, 0.6824], ["O", 0.4126, 0.4549, 0.0424], ["O", 0.1202, 0.9619, 0.9167], ["Ta", 0.4209, 0.0732, 0.7569], ["Ta", 0.0028, 0.1513, 0.1973], ["O", 0.7322, 0.4973, 0.4339], ["Ta", 0.7073, 0.1818, 0.2072], ["O", 0.5424, 0.046, 0.4909], ["O", 0.1869, 0.9601, 0.6888], ["Ta", 0.7268, 0.3284, 0.4677], ["O", 0.2422, 0.5143, 0.6051], ["O", 0.8875, 0.4116, 0.5539], ["O", 0.4091, 0.6342, 0.2723], ["O", 0.8305, 0.7764, 0.8955], ["O", 0.722, 0.8655, 0.7186], ["Ta", 0.6401, 0.961, 0.5912], ["O", 0.5791, 0.4275, 0.8663], ["O", 0.0272, 0.5996, 0.5274], ["O", 0.0154, 0.11, 0.361], ["O", 0.1337, 0.7527, 0.6212], ["O", 0.403, 0.5961, 0.8739], ["Ta", 0.3056, 0.341, 0.57], ["O", 0.9782, 0.4865, 0.3254], ["O", 0.7165, 0.2132, 0.0541], ["O", 0.434, 0.3649, 0.6511], ["Ta", 0.4341, 0.8367, 0.0867], ["Ta", 0.3804, 0.0642, 0.4885], ["O", 0.017, 0.1101, 0.6264], ["O", 0.8363, 0.687, 0.4691], ["O", 0.5113, 0.6085, 0.4825], ["O", 0.0654, 0.2924, 0.2253], ["O", 0.9172, 0.068, 0.8343], ["O", 0.3386, 0.78, 0.7319], ["O", 0.776, 0.0241, 0.5599], ["Ta", 0.4833, 0.0409, 0.201], ["O", 0.4503, 0.8723, 0.237], ["Ta", 0.546, 0.5488, 0.9517], ["Sc", 0.9629, 0.7799, 0.5799], ["O", 0.7397, 0.2566, 0.8208], ["Ta", 0.2837, 0.3741, 0.0728], ["O", 0.9577, 0.9189, 0.4871], ["Ta", 0.2671, 0.8509, 0.5928], ["O", 0.2783, 0.2113, 0.0316], ["O", 0.3374, 0.0164, 0.8776], ["O", 0.7497, 0.0231, 0.9302], ["Ta", 0.7758, 0.6545, 0.7806], ["O", 0.9388, 0.1907, 0.0467], ["O", 0.5297, 0.9535, 0.0499], ["Ta", 0.6584, 0.6635, 0.4852], ["O", 0.3445, 0.1512, 0.6313], ["O", 0.693, 0.3433, 0.6258], ["O", 0.9607, 0.8966, 0.731], ["O", 0.3796, 0.4349, 0.4371], ["O", 0.8449, 0.1051, 0.2243], ["O", 0.5057, 0.6911, 0.0807], ["O", 0.9486, 0.2872, 0.8402], ["Ta", 0.1136, 0.5802, 0.6665], ["O", 0.4058, 0.9473, 0.6199], ["O", 0.7424, 0.3088, 0.2915], ["Ta", 0.4516, 0.3167, 0.3291], ["O", 0.6294, 0.8198, 0.51], ["O", 0.0372, 0.4544, 0.7304], ["O", 0.5329, 0.4444, 0.2756], ["O", 0.33, 0.9908, 0.1017], ["O", 0.1588, 0.6341, 0.8186], ["O", 0.304, 0.7891, 0.9926], ["O", 0.1687, 0.3544, 0.4404], ["O", 0.4674, 0.2049, 0.8211]]}, "structure_after_r2scan": {"lattice_angstrom": [[11.777, 0.161, -0.207], [0.161, 11.614, -0.148], [-0.207, -0.148, 11.615]], "sites_fractional": [["Sc", 0.8464, 0.3813, 0.7288], ["O", 0.1614, 0.4733, 0.1298], ["Ta", 0.9085, 0.5174, 0.4487], ["O", 0.313, 0.7182, 0.4865], ["Ta", 0.1078, 0.3177, 0.81], ["O", 0.4202, 0.1095, 0.3443], ["O", 0.9338, 0.6645, 0.7039], ["Ta", 0.3652, 0.5967, 0.3949], ["O", 0.8065, 0.1769, 0.4777], ["O", 0.2191, 0.5639, 0.3306], ["O", 0.1462, 0.1534, 0.858], ["Ta", 0.9446, 0.0897, 0.4906], ["O", 0.6966, 0.6241, 0.6237], ["O", 0.1997, 0.3967, 0.9141], ["O", 0.6265, 0.5043, 0.0584], ["Ta", 0.8283, 0.1845, 0.9258], ["Ta", 0.261, 0.7671, 0.883], ["Ta", 0.8209, 0.9404, 0.8002], ["Sc", 0.5728, 0.3119, 0.7476], ["Ta", 0.2438, 0.0735, 0.9994], ["O", 0.5789, 0.9205, 0.7395], ["O", 0.2602, 0.9624, 0.4587], ["O", 0.6259, 0.6588, 0.8507], ["O", 0.6494, 0.032, 0.2378], ["O", 0.305, 0.3386, 0.2362], ["O", 0.5696, 0.2854, 0.4404], ["O", 0.3391, 0.2337, 0.4724], ["O", 0.8123, 0.5225, 0.8145], ["O", 0.6575, 0.6357, 0.2883], ["Ta", 0.1352, 0.4252, 0.2958], ["O", 0.1179, 0.0549, 0.1028], ["O", 0.5254, 0.21, 0.2079], ["Ta", 0.0774, 0.0196, 0.77], ["Ta", 0.5562, 0.5556, 0.1924], ["O", 0.1845, 0.292, 0.6738], ["O", 0.4041, 0.4848, 0.0588], ["O", 0.166, 0.9312, 0.8908], ["Ta", 0.446, 0.0308, 0.7575], ["Ta", 0.0119, 0.1461, 0.1873], ["O", 0.7363, 0.4888, 0.435], ["Ta", 0.71, 0.1801, 0.2027], ["O", 0.5489, 0.0511, 0.5302], ["O", 0.1756, 0.9691, 0.6589], ["Ta", 0.7241, 0.3246, 0.4718], ["O", 0.2308, 0.5197, 0.6403], ["O", 0.8886, 0.3847, 0.5421], ["O", 0.4173, 0.6573, 0.2522], ["O", 0.8101, 0.7997, 0.8752], ["O", 0.7759, 0.8232, 0.6665], ["Ta", 0.6478, 0.9384, 0.5984], ["O", 0.5241, 0.4396, 0.8493], ["O", 0.0348, 0.5653, 0.5306], ["O", 0.03, 0.1124, 0.3615], ["O", 0.1185, 0.7544, 0.6053], ["O", 0.3825, 0.6581, 0.8966], ["Ta", 0.2891, 0.3702, 0.5801], ["O", 0.9793, 0.4809, 0.3104], ["O", 0.722, 0.2189, 0.0513], ["O", 0.4218, 0.3509, 0.6615], ["Ta", 0.4245, 0.8015, 0.1431], ["Ta", 0.3801, 0.0632, 0.5008], ["O", 0.0111, 0.1194, 0.6373], ["O", 0.8471, 0.6748, 0.4593], ["O", 0.518, 0.6143, 0.4674], ["O", 0.0812, 0.2818, 0.2216], ["O", 0.9349, 0.0579, 0.8598], ["O", 0.3098, 0.8071, 0.7406], ["O", 0.7633, 0.0322, 0.661], ["Ta", 0.49, 0.034, 0.209], ["O", 0.4375, 0.8945, 0.282], ["Ta", 0.5263, 0.5729, 0.9326], ["Sc", 0.9362, 0.7905, 0.5806], ["O", 0.7411, 0.2835, 0.8301], ["Ta", 0.2808, 0.3913, 0.0696], ["O", 0.9197, 0.9356, 0.4863], ["Ta", 0.2584, 0.8459, 0.5813], ["O", 0.2808, 0.2276, 0.0237], ["O", 0.3636, 0.0186, 0.8898], ["O", 0.7419, 0.0454, 0.9024], ["Ta", 0.769, 0.6679, 0.7682], ["O", 0.9427, 0.2049, 0.0491], ["O", 0.5133, 0.9143, 0.0847], ["Ta", 0.6679, 0.6565, 0.4625], ["O", 0.3514, 0.1206, 0.6548], ["O", 0.6908, 0.3499, 0.6296], ["O", 0.9709, 0.8989, 0.7298], ["O", 0.3763, 0.4396, 0.4477], ["O", 0.8557, 0.1087, 0.219], ["O", 0.5238, 0.6872, 0.0796], ["O", 0.9517, 0.2803, 0.8344], ["Ta", 0.0926, 0.5987, 0.6878], ["O", 0.4081, 0.9224, 0.6049], ["O", 0.7404, 0.3056, 0.2996], ["Ta", 0.4351, 0.2913, 0.3415], ["O", 0.6465, 0.8197, 0.479], ["O", 0.0332, 0.4562, 0.7418], ["O", 0.506, 0.4347, 0.2783], ["O", 0.3464, 0.0469, 0.1208], ["O", 0.1454, 0.6705, 0.8374], ["O", 0.2915, 0.8101, 0.0499], ["O", 0.1648, 0.3715, 0.4407], ["O", 0.5345, 0.152, 0.7914]]}, "run_times": ["r²SCAN and HSE06 on the channel's crystal in our DFT code (8 atoms): 49 s on 16 vCPUs (AMD EPYC).", "melt, quench and vibrations of the glass with PET-MAD, 6 runs (102 atoms): 1,667 to 2,326 s each on 4 vCPUs (AMD EPYC).", "r²SCAN relaxation of the glass in our DFT code, 6 runs (102 atoms): 134 to 610 s each on 16 vCPUs (AMD EPYC, Intel Xeon).", "levels of the glass in our DFT code, once with HSE06 and twice with dielectric-dependent PBE0, 6 runs (102 atoms): 219 to 523 s each on 16 vCPUs (AMD EPYC, Intel Xeon).", "melt and quench of the insulator on the channel with PET-MAD, 10 runs (222 atoms): 832 to 2,370 s each on 16 vCPUs (AMD EPYC).", "r²SCAN relaxation of the stack in our DFT code, 10 runs (222 atoms): 191 to 592 s each on 16 vCPUs (AMD EPYC, Intel Xeon)."]}